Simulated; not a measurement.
{"material": "P4/mmm NbIr(110) on Fm-3m Ir(110)", "family": "joints between two conductors", "design": {"substrate": "Ir", "film": "NbIr", "fit": 1}, "method": "One abrupt interface between two stoichiometric slabs in vacuum, at 0 K, with the film strained to the substrate. Indices are on the axes of each space group's standard setting. Each crystal was relaxed beforehand in r²SCAN+rVV10 in VASP. The learned potential PET-MAD ranked its faces and endings, and with D3 chose the arrangement, and but for magnetic metals and some other magnets set the film's thinning and inner displacements and each slab's far face, which DFT holds as they are. r²SCAN+rVV10 in our DFT code (PAW, 480 eV, dipole correction) relaxed up to 6 Å on each side of the interface, and the same atoms of each slab alone, for up to three pairs of endings. The values are those of the pair with the highest work of separation less the cost of its two cuts, which is the potential's less what the bare slabs gain in DFT.", "check_against_measurements": {"summary": "The works were compared with published values for 30 pairs. The 6 pairs of solid elements, whose values rest on estimated surface energies, were 0.27 J/m² off (root mean square), but the 24 of a metal on a carbide, nitride or boride, mostly measured as liquid drops and then raised by 28% (the median by which the solid metals' calculated surface energies exceed their liquids' measured surface tensions), were 1.3 J/m² too high on average, and their differences hardly beat predicting none (1.15 against 1.26 J/m²). The work functions of 41 faces, nearly all of elements, were 0.31 eV off, and 0.11 eV too low on average. Works between other compounds, and the distance, are unchecked. About a fifth of the library was added after this comparison: most of its magnets, ordered alloys and semimetals, every crystal of over 24 atoms, and those with Pr, Nd or a noble gas.", "properties": {"work of separation": {"bar": "missed, with an error in a change of 1.18 J/m², against a bar of 0.45 and 1.44 for predicting no change", "least_change_taken_as_resolved": "1.45 J/m²"}, "contact potential": {"bar": "missed, with an error in a change of 0.41 eV, against a bar of 0.30 and 0.82 for predicting no change", "least_change_taken_as_resolved": "0.45 eV"}}}, "warnings": ["Nothing tests how far the two crystals would react in time, or whether this interface could be grown. Other faces, endings or oxygen contents can give very different values."], "substrate": {"formula": "Ir", "space_group": "Fm-3m", "lattice_lengths_A": [3.833, 3.833, 3.833], "face": "(110)", "cells_in_the_ending": 1, "outer_planes_before_relaxing": "Ir, Ir at 1.4 Å, Ir at 2.7 Å", "bare_work_function_eV": 5.06}, "film": {"formula": "NbIr", "space_group": "P4/mmm", "lattice_lengths_A": [2.853, 2.853, 3.857], "face": "(110)", "cells_in_the_ending": 1, "outer_planes_before_relaxing": "NbIr, NbIr at 2.0 Å", "on_the_relaxed_bare_face": "each element's outermost atom lies at a depth of 0.0 Å for Nb and 0.2 Å for Ir", "note": "The lattice lengths are the unstrained crystal's, and the bare levels the strained film's.", "bare_work_function_eV": 4.59}, "fit": "2 cells of NbIr(110) on 3 of Ir(110), with [001] along [001], in 31.2 Å² and 51 atoms; the film is strained by +0.8% and −0.6% in the plane and −0.2% along its normal", "values": {"work_of_separation_J_per_m2": 6.21, "shortest_distance_across_A": 2.48, "contact_potential_eV": -0.47}, "standard_errors": {}, "definitions": {"work_of_separation_J_per_m2": "The energy to part the interface into two relaxed slabs, with the film still strained.", "shortest_distance_across_A": "The shortest distance between an atom of the substrate and one of the film.", "contact_potential_eV": "The film's work function less the substrate's, on the bare faces that join."}, "search": ["the learned potential PET-MAD, with D3's dispersion, relaxed 32 placings, and has a work of separation of 6.05 J/m² for this one", "NbIr ends, before relaxing and in one cell of its face, in NbIr, NbIr at 2.0 Å", "NbIr's (110) is (100) on the fcc-like axes that are often used for it"], "other_endings": [], "bonding": "shortest distance across 2.48 Å (Ir–Ir, the film's atom first); contacts within 1.17 times their covalent radii and 0.7 Å of both atoms' shortest: Ir–Ir 12.8 per nm² at 2.48–2.90 Å, Nb–Ir 22.5 per nm² at 2.61–2.89 Å", "structure": {"cell_A": [[0.0, 3.833, 0.0], [-8.13, 0.0, 0.0], [0.0, 0.0, 36.0]], "symbols": "Ir Ir Ir Ir Ir Ir Ir Ir Ir Ir Ir Ir Ir Ir Ir Ir Ir Ir Ir Ir Ir Ir Ir Ir Ir Ir Ir Nb Ir Nb Ir Nb Ir Nb Ir Nb Ir Nb Ir Nb Ir Nb Ir Nb Ir Nb Ir Nb Ir Nb Ir", "substrate_atoms": 27, "positions_from_the_learned_potential_A": [[-5.42, 3.83, 6.5], [-4.06, 1.92, 7.7], [-5.42, 3.83, 9.1], [-4.06, 1.92, 10.48], [-5.42, 0.0, 11.8], [-4.07, 1.92, 13.17], [-5.42, 0.0, 14.59], [-4.09, 1.91, 15.91], [-5.42, 3.79, 17.37], [-2.71, 3.83, 6.5], [-1.35, 1.92, 7.7], [-2.71, 3.83, 9.1], [-1.35, 1.92, 10.48], [-2.71, 0.0, 11.8], [-1.36, 1.92, 13.15], [-2.72, 0.0, 14.52], [-1.36, 1.92, 15.92], [-2.64, 0.0, 17.16], [-8.13, 3.83, 6.5], [-6.77, 1.92, 7.7], [-8.13, 3.83, 9.1], [-6.77, 1.92, 10.48], [0.0, 0.0, 11.8], [-6.77, 1.92, 13.17], [-8.12, 0.0, 14.52], [-6.76, 1.91, 15.91], [-0.06, 0.0, 17.16], [-7.43, 1.87, 29.5], [-1.35, 3.54, 29.37], [-1.35, 1.6, 27.44], [-7.45, 3.54, 27.43], [-7.46, 1.66, 25.4], [-1.36, 3.56, 25.4], [-1.36, 1.65, 23.39], [-7.47, 3.56, 23.38], [-7.52, 1.64, 21.32], [-1.35, 3.54, 21.26], [-1.36, 1.98, 18.75], [-7.34, 3.59, 19.49], [-3.37, 1.87, 29.5], [-5.41, 3.54, 29.37], [-5.42, 1.6, 27.44], [-3.38, 3.54, 27.43], [-3.39, 1.66, 25.4], [-5.42, 3.56, 25.4], [-5.43, 1.65, 23.39], [-3.37, 3.57, 23.38], [-3.33, 1.64, 21.32], [-5.42, 3.55, 21.45], [-5.42, 1.84, 19.11], [-3.5, 3.6, 19.49]], "relaxed_positions_A": [[-5.42, 3.83, 6.5], [-4.06, 1.92, 7.7], [-5.42, 3.83, 9.1], [-4.06, 1.92, 10.48], [-5.42, 0.0, 11.8], [-4.07, 1.92, 13.19], [-5.42, -0.0, 14.58], [-4.08, 1.92, 15.9], [-5.42, 3.83, 17.33], [-2.71, 3.83, 6.5], [-1.35, 1.92, 7.7], [-2.71, 3.83, 9.1], [-1.35, 1.92, 10.48], [-2.71, 0.0, 11.8], [-1.36, 1.92, 13.16], [-2.71, -0.0, 14.52], [-1.36, 1.92, 15.91], [-2.65, 0.0, 17.17], [-8.13, 3.83, 6.5], [-6.77, 1.92, 7.7], [-8.13, 3.83, 9.1], [-6.77, 1.92, 10.48], [0.0, 0.0, 11.8], [-6.77, 1.92, 13.19], [-8.13, -0.0, 14.52], [-6.76, 1.92, 15.9], [-0.06, 0.0, 17.17], [-7.43, 2.1, 29.48], [-1.35, 3.76, 29.35], [-1.35, 1.83, 27.42], [-7.45, 3.77, 27.41], [-7.46, 1.89, 25.39], [-1.36, 3.79, 25.38], [-1.36, 1.86, 23.4], [-7.47, 3.79, 23.36], [-7.51, 1.9, 21.3], [-1.36, 3.82, 21.24], [-1.36, 1.92, 18.8], [-7.34, 3.81, 19.5], [-3.36, 2.1, 29.48], [-5.41, 3.76, 29.35], [-5.42, 1.83, 27.42], [-3.38, 3.77, 27.41], [-3.39, 1.89, 25.39], [-5.42, 3.79, 25.38], [-5.42, 1.86, 23.38], [-3.38, 3.79, 23.36], [-3.33, 1.9, 21.3], [-5.42, 3.82, 21.41], [-5.42, 1.9, 19.11], [-3.5, 3.81, 19.5]], "largest_force_eV_per_A": 0.049}, "run_times": ["structure search with the learned potential PET-MAD and D3 (51 atoms): 116 s on 16 vCPUs (AMD EPYC).", "r²SCAN+rVV10 relaxation of a slab in our DFT code, 3 runs (24 to 51 atoms): 39 to 163 s each on 16 vCPUs (AMD EPYC).", "r²SCAN+rVV10 single point of a slab in our DFT code, 3 runs (24 to 51 atoms): 26 to 86 s each on 16 vCPUs (AMD EPYC, Intel Xeon)."]}